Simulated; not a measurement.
{"film": "Mo", "face": "Mo(110)", "precursor": "Mo(PhEt)2", "co_reactants": ["CH3CH2OH"], "abbreviations": {"PhEt": "ethylbenzene, C8H10"}, "about": "A calculated cycle of thermal atomic layer deposition (ALD), in growth on one face of the film itself, so it says nothing of nucleation on another material. Its values are calculated, and use a measurement only where they say so. The precursor and the process may never have been tried, and volatility wasn't calculated. * marks an adsorbed species, (g) a gas and (s) a solid. Formulas show which atoms are joined, and no multiple bonds.", "caveat": "In rev-vdW-DF2's tests of this slab with Cl, CO and an adatom, a finer k-mesh than the energies' moved an energy of adsorption by up to 0.03 eV (1.5%), a wider cell (where the site was the same) by 0.02 eV (0.8%), and more held layers by 0.02 eV (0.9%), where the percentages are of those energies' mean size. ", "series": ["Thermal ALD on Mo(110) with CH3CH2OH, in which the metal's precursor changes", "Thermal ALD on Mo(110) from Mo(PhEt)2, in which the co-reactant changes", "Thermal ALD from Mo(PhEt)2 and CH3CH2OH, in which the film or its face changes"], "conditions": "Mo(PhEt)2 at 10 Pa for 2 s, then CH3CH2OH at 100 Pa for 10 s, each followed by 5 s in vacuum.", "method": {"slab": "The slab was cut from the crystal at rev-vdW-DF2's lattice (a = 3.149 Å), and is 6.7 Å thick, with its lowest 50% of atoms held.", "dft": "Plane-wave PAW DFT in our DFT code. Each adsorbed fragment and each step was calculated alone on a slab about 11 to 14 Å wide. Learned potentials proposed poses and paths, and rev-vdW-DF2 gave the structures and the adsorbates' harmonic vibrations. r²SCAN+rVV10, optB88-vdW and RPBE are single points on those. optB88-vdW is close kin to rev-vdW-DF2, so their agreement shows little. RPBE has no dispersion, and can leave a molecule unbound on those structures, which acts as a false barrier to its landing, so its kinetics means little for bulky precursors.", "network": "The steps were listed by rule: the loss of each ligand, the scissions of small fragments, chosen transfers of H and of ligands, and the ways to volatile products. A step outside that list may be faster. A metal complex or silane that any of our cycles doses is taken only in the pose in which it lands, even where a step makes it on the face. Some have a form that is lower by 0.2 to about 2 eV, so such a step can be far too slow. A larger ligand breaks down only by the one or two routes that a rough search with the learned potential PET-MAD found easiest, and takes H in one order. That choice matters: for one Ru precursor, adding other cycles' carbon fragments cut the growth 7 to 600 times, and the precursor's own deposition thousands of times.", "rates": "Harmonic transition-state theory, on the adsorbates' own modes less a saddle's lowest, with those under 50 cm⁻¹ raised to that, and ideal gases with their full entropy. There's no tunnelling, and equivalent paths count once. Diffusion and a molecule's landing in its adsorbed state are assumed to have no barrier. An atom joins or leaves a solid, with no barrier, as a bare adatom. On a flat face a lone one usually lies well above the solid, so the last ligand may leave more easily at a real step or island. A metal atom can also do so with one of the face's O, as at a kink, and in a further run with one halogen. Either can give etching, which may or may not be real. Where DFT's layers of a compound film's own elements, or of Al or Zn, gather into islands, atoms also pass straight between those and the solids, which can speed etching as well as growth, though a step's values are a lone adatom's. Other atoms first have to leave theirs.", "simulation": "Our own mean-field rate equations, with 15 sites a nm² and nothing fitted to measurements, ran from the clean face for up to 100 cycles. Residues can go on building up for thousands, so even a growth that isn't marked as still changing may later fall, or stop. By-products never return, one with a metal, Si or B but no C or H leaves no faster than its vapour pressure in that functional allows (where it isn't also a reactant, and the calculated solids and 100 Pa of O2 can make it up; RPBE's is often many powers of ten above the others', and can give false etching), and the face keeps its structure. In a cycle, residues stay on top and block the face, and a solid that their chemical potentials favour is only noted. The precursor was also run by itself, on the steps that all its cycles on this face share, and once more with its metal's carbides, nitrides, oxides and phosphides free to grow and one atomic layer of the film within reach. Any carbon of its own can also become graphite, with no barrier, in a third such run, and in no other. In those three its own O, and its N except on a nitride, are crowded as its other fragments are. No other solid has a surface of its own, so the model can miss the growth of an oxide that ends a real window. The cycles ended sooner only where they repeated exactly, or were very slow to integrate. Any others are marked as still changing if their deposit varied by over 5% plus 0.005 atoms a nm² in the last 30, unless they swing. A swing's mean can depend on the time steps. Bare foreign adatoms that are under 1e-20 a site name no solid, unless the face also holds islands of them, or bare carbon chains.", "crowding": "A fragment's binding weakens as in DFT's layers of it, or of one with the same two or more atoms other than H, and steeply beyond the densest, which a small cell can make too sharp for a large ligand. Any other, and NH3, is raised by the layer's spreading pressure times its van der Waals footprint, and if it's volatile by at most its binding. Any attraction in DFT's layers is left out, unless single atoms gather into islands. A gas with a calculated vapour pressure counts as volatile above 1e-4 Pa, a sharp switch that can itself start or stop the growth. Only this cycle's own layers lend their curves, so another cycle on this face may crowd the same fragment differently. A molecule that may lie on top of the layer takes almost no room, so one that evaporates slowly can pile up past a layer. A metal complex's saddle is raised as its reactants are, and any other by the mean of its two sides. There are no hydrogen bonds between unlike species, so NH3 and H2O are hindered too much. In 5678 of our rev-vdW-DF2 calculations of a fragment or a saddle in a layer of another, made after this rule was chosen, the mean rise was 0.52 eV, and 0.80 eV by this rule, whose mean error was 0.50 eV (77% of the rises' mean size). 40% of those layers were of O, CO, Cl or F, and 75% on pure metals. A full layer can jam, since a step's products need their whole size in it, which can give a false lack of growth. Growth can be very sensitive to those sizes: making one residue 7% smaller cut one cycle's a hundredfold, and giving fragments that differ only in H their own sizes, in place of one, moved some onsets by over 200 K, in several functionals alike. The model also assumes that H crowds only H, that bare metal atoms crowd only each other, that a co-reactant's own O, N, halogen, Si, B, Al or Zn species crowd only each other (but for O beside a halide or oxide precursor), and that all the rest crowd each other. In DFT's layers those groups do crowd each other. The assumption stands in for a real layer's defects and for reactions on top of it, so the groups' amounts can add up to more than a real face holds. One further run has a single group. Where a layer was calculated in two cells, and its lone fragment binds more strongly in the wider one than in the narrower, that gain is left out, as is any smaller repulsion."}, "checks_against_measurements": ["This model missed our pass mark against published processes (70% of each outcome right, and temperatures within 50 K, better than guessing their median and 75% in order). So did an earlier version, whose cases guided its changes. It ran at its own doses, on flat faces, and is fitted to no case, but wasn't built blind to any. Growth counted, self-limited or not, at any temperature that the paper tried, unless one foreign solid stayed favoured. The figures are rev-vdW-DF2's. Its new cases are too few for a pass. Of 6 processes that grew the metal, it grew it in 3, but all of those are just old cases with one more dose. In 6 that grew an oxide or a nitride, it grew no metal, but nothing else either. For 7 precursors, its temperatures of decomposition were a mean 219 K from the published ones (42% of the absolute temperature; +162 K with its sign), or 120 K (23%; +40 K) if their carbon can become graphite, against 85 K for guessing their median. Many of the published ones are only upper bounds, and one is disputed. On the old cases, which are no test of the changes, it grew the metal in 19 of the 24 that did (RPBE in 4, and rev-vdW-DF2 in 2 if every adsorbate crowds every other), and wrongly in 3 of the 11 that didn't. It was off by 78 K (16%; +58 K) in 18 lowest reported temperatures of growth, against 47 K for guessing, and by 267 K (50%; +255 K) in 8 of decomposition, or 126 K (24%; +37 K) with graphite, against 86 K. Temperatures outside 50 to 650 °C count as those ends, and without graphite 9 of the 15 precursors didn't decompose below 650 °C. Most of the processes that grew the metal burn the ligands of Ru, Rh or Ir, and none confirms the model's growth from a chloride, or of a silicide or an aluminide.", "Against the tabulated enthalpies of 26 whole reactions of 12 precursors (halides, carbonyls and RuO₄), for each molecule of precursor, the mean absolute error was 1.57 eV (47% of the mean size) in rev-vdW-DF2, 1.59 (47%) in r²SCAN+rVV10, 1.94 (57%) in optB88-vdW and 1.76 (52%) in RPBE. Every one was too far uphill in every method, so the methods' spread doesn't show this error. VASP repeated three of them in all but RPBE, and was a further 0.05 to 0.36 eV uphill (2% to 13% of the error). In rev-vdW-DF2, 93 differences between them of over 0.3 eV (5.1 on average) were 15% off, and 95% had the right sign. So rev-vdW-DF2 missed our pass mark (0.5 eV and 15%). For 3 that burn two precursors' ligands, the mean absolute error was 5.53 eV (8.9% of the mean size) in rev-vdW-DF2, 4.46 (7.1%) in r²SCAN+rVV10, 5.67 (9.1%) in optB88-vdW and 4.88 (7.8%) in RPBE. So rev-vdW-DF2 missed our pass mark (the same).", "Against 15 barriers of small molecules on Ru, Rh, Ir and NiAl, derived from measurements (three are those of functionals that match molecular beams, one of them RPBE), the mean absolute error was 0.41 eV (46% of the mean size) in rev-vdW-DF2, 0.50 (55%) in r²SCAN+rVV10, 0.35 (39%) in optB88-vdW and 0.16 (18%) in RPBE. On average rev-vdW-DF2 put the 7 from the gas 0.56 eV (77%) too low, the 5 splittings on the surface 0.29 eV (31%) too low and the 3 recombinations 0.28 eV (22%) too high. In rev-vdW-DF2, 29 differences between them of over 0.2 eV (0.87 on average) were 58% off, and 86% had the right sign. So rev-vdW-DF2 missed our pass mark (0.2 eV and 25%, with differences under 50% off and 85% right in sign). RPBE met it. Trends between faces are barely tested. No measured case had a halogen, a precursor or a large ligand, or was on Mo or a silicide.", "Against 9 binding energies of H, O and small molecules on Ru, Rh and Ir, derived from measurements, the mean absolute error was 0.33 eV (29% of the mean size) in rev-vdW-DF2, 0.49 (43%) in r²SCAN+rVV10, 0.33 (29%) in optB88-vdW and 0.29 (25%) in RPBE. In rev-vdW-DF2, all of them were too strong. RPBE's error is mostly that of NH₃ and two alkanes, which it binds too weakly or not at all. In rev-vdW-DF2, 7 differences between them of over 0.2 eV (0.61 on average) were 25% off, and 100% had the right sign. So rev-vdW-DF2 missed our pass mark (0.2 eV and 25%, with differences under 50% off and 85% right in sign). Trends between faces are barely tested. No measured case had a halogen, a precursor or a large ligand, or was on Mo or a compound."], "this_network": {"fragments": 75, "steps": {"with a saddle": 99, "with no saddle on their lowest proposed path": 1, "with an estimated top": 3}, "layers": 11}, "how_steps_are_given": "Each functional's list is the reaction energy and the barrier (electronic, in eV), and log10 of the rate constant per second at 200, 300 and 400 °C. All are for the bare face, and count from reactants that lie apart, so crowding changes them. A rate is the constant times each reactant's coverage, and a landing's is for one site at its dose's pressure. The bonds and the prefactor are rev-vdW-DF2's, and the prefactor goes with the electronic barrier at 300 °C. The lists of fastest steps rank only scissions, chosen transfers and desorption, and not additions or most other reverse steps, which may be faster.", "cycle": {"simulation": "rev-vdW-DF2's at 400 °C", "outcome": "no growth of Mo, with solid C favoured", "route": "A closed route for one unit of film, which doesn't run at any useful rate. It's pieced together from the commonest steps in any of that simulation's cycles, with a preference for taking up a co-reactant and for ordinary by-products.", "net": {"reaction": "Mo(PhEt)2(g) + 22 CH3CH2OH(g) → Mo(s) + 22 CH3CHO(g) + 16 CH4(g)", "electronic energy, and free energy at 200, 300 and 400 °C with each gas at 1 bar, in eV": {"rev-vdW-DF2": [3.05, -10.83, -13.17, -15.5], "r²SCAN+rVV10": [4.14, -9.74, -12.08, -14.41], "optB88-vdW": [2.22, -11.67, -14.01, -16.34], "RPBE": [-1.79, -15.67, -18.01, -20.34]}, "agreement": "The functionals agree on the sign at 300 °C, where they differ by up to 5.93 eV, or 41% of its mean size.", "by_other_methods": {"about": "Enthalpy at 298 K, partly from measurement. The gases and the solid's free atoms are in each method, in Gaussians, with rev-vdW-DF2's vibrations. The atoms condense by their elements' measured enthalpies of sublimation (CRC Handbook, 2000), and a compound forms from its elements in rev-vdW-DF2. It has no spin–orbit coupling, whose lowering of a heavy atom would put deposition further downhill. No rate or simulation uses it. Against the tabulated enthalpies of 12 reductions of gaseous halides and oxides by H₂, the mean absolute error was 0.46 eV (20% of the mean size) in ωB97M-V, 0.55 (23%) in ωB97M(2) and 0.35 (15%) in CCSD(T). So ωB97M-V missed our pass mark (0.5 eV and 15%). On the 26 reactions by which the slabs' methods were checked, the mean absolute error was 0.72 eV (21% of the mean size) in ωB97M-V, 0.85 (25%) in ωB97M(2) and 0.32 (9.4%) in CCSD(T). On the 3 that burn ligands, the mean absolute error was 1.68 eV (2.7% of the mean size) in ωB97M-V, 1.68 (2.7%) in ωB97M(2) and 0.32 (2.1%) in CCSD(T) (on the 1 that gave a value). No scored case had Rh or Ir.", "enthalpy_at_25_°C_eV": {"CCSD(T)": 1.6, "ωB97M-V": 0.96, "ωB97M(2)": 1.6}}}, "doses": [{"dose": "Mo(PhEt)2", "sum": "Mo(PhEt)2(g) + 44 H* → Mo(s) + 16 CH4(g)", "steps": [{"step": "Mo(PhEt)2(g) → Mo(PhEt)2*", "rev-vdW-DF2": [-2.2, 0.0, 3.7, 3.6, 3.6], "r²SCAN+rVV10": [-2.51, 0.0, 3.7, 3.6, 3.6], "optB88-vdW": [-2.11, 0.0, 3.7, 3.6, 3.6], "RPBE": [0.21, 0.21, -3.6, -3.2, -2.9]}, {"step": "Mo(PhEt)2* → Mo(cyclo[C(CHCH3)CHCHCHCHCH])(PhEt)* + H*", "rev-vdW-DF2": [-3.53, 0.38, 10.5, 11.1, 11.5], "r²SCAN+rVV10": [-3.86, 0.4, 10.4, 10.9, 11.4], "optB88-vdW": [-3.21, 0.44, 9.9, 10.5, 11.0], "RPBE": [-2.18, 0.46, 9.7, 10.4, 10.9], "bonds_at_the_saddle": "C–H 1.47 Å", "log10_prefactor": 14.4}, {"step": "Mo(cyclo[C(CHCH3)CHCHCHCHCH])(PhEt)* → Mo(PhEt)* + cyclo[C(CHCH3)CHCHCHCHCH]*", "rev-vdW-DF2": [-0.51, 0.75, 4.5, 6.1, 7.2], "r²SCAN+rVV10": [-0.55, 0.85, 3.5, 5.2, 6.5], "optB88-vdW": [-0.59, 0.53, 6.9, 8.1, 8.9], "RPBE": [-0.69, 0.08, 11.6, 12.0, 12.2], "bonds_at_the_saddle": "Mo–C 2.95 Å", "log10_prefactor": 12.7}, {"step": "Mo(PhEt)* → Mo(cyclo[C(CHCH3)CHCHCHCHCH])* + H*", "rev-vdW-DF2": [-0.53, 0.46, 9.0, 9.6, 10.1], "r²SCAN+rVV10": [-0.67, 0.41, 9.6, 10.1, 10.5], "optB88-vdW": [-0.4, 0.55, 8.1, 8.9, 9.4], "RPBE": [-0.12, 0.72, 6.2, 7.3, 8.1], "bonds_at_the_saddle": "C–H 1.44 Å", "log10_prefactor": 13.7}, {"step": "Mo(cyclo[C(CHCH3)CHCHCHCHCH])* → Mo* + cyclo[C(CHCH3)CHCHCHCHCH]*", "rev-vdW-DF2": [-0.16, 0.58, 7.0, 8.1, 8.9], "r²SCAN+rVV10": [-0.16, 0.63, 6.5, 7.7, 8.5], "optB88-vdW": [-0.22, 0.49, 8.0, 8.9, 9.6], "RPBE": [-0.3, 0.49, 8.0, 8.9, 9.6], "bonds_at_the_saddle": "Mo–C 2.98 Å", "log10_prefactor": 13.2}, {"step": "cyclo[C(CHCH3)CHCHCHCHCH]* → cyclo[C(CHCH2)CHCHCHCHCH]* + H*", "times": "2", "rev-vdW-DF2": [-0.69, 0.33, 10.6, 11.0, 11.3], "r²SCAN+rVV10": [-0.75, 0.36, 10.3, 10.8, 11.1], "optB88-vdW": [-0.66, 0.39, 9.9, 10.5, 10.8], "RPBE": [-0.6, 0.41, 9.8, 10.3, 10.7], "bonds_at_the_saddle": "C–H 1.52 Å", "log10_prefactor": 13.9}, {"step": "cyclo[C(CHCH2)CHCHCHCHCH]* → cyclo[C(CHCH)CHCHCHCHCH]* + H*", "times": "2", "rev-vdW-DF2": [-0.29, 0.62, 7.9, 8.8, 9.5], "r²SCAN+rVV10": [-0.33, 0.67, 7.3, 8.4, 9.1], "optB88-vdW": [-0.23, 0.65, 7.5, 8.5, 9.3], "RPBE": [-0.22, 0.66, 7.4, 8.5, 9.2], "bonds_at_the_saddle": "C–H 1.67 Å", "log10_prefactor": 14.3}, {"step": "cyclo[C(CHCH)CHCHCHCHCH]* → cyclo[C(CCH)CHCHCHCHCH]* + H*", "times": "2", "rev-vdW-DF2": [-0.64, 0.48, 9.3, 10.0, 10.5], "r²SCAN+rVV10": [-0.74, 0.46, 9.4, 10.1, 10.6], "optB88-vdW": [-0.57, 0.56, 8.5, 9.3, 9.9], "RPBE": [-0.62, 0.51, 8.9, 9.7, 10.2], "bonds_at_the_saddle": "C–H 1.48 Å", "log10_prefactor": 14.2}, {"step": "cyclo[C(CCH)CHCHCHCHCH]* → cyclo[C(CCH)CCHCHCHCH]* + H*", "times": "2", "rev-vdW-DF2": [0.17, 1.01, 3.8, 5.4, 6.6], "r²SCAN+rVV10": [0.15, 1.07, 3.1, 4.9, 6.1], "optB88-vdW": [0.18, 1.07, 3.1, 4.9, 6.1], "RPBE": [0.2, 1.06, 3.2, 4.9, 6.2], "bonds_at_the_saddle": "C–H 1.57 Å", "log10_prefactor": 14.3}, {"step": "cyclo[C(CCH)CCHCHCHCH]* → cyclo[C(C)CCHCHCHCH]* + CH*", "times": "2", "rev-vdW-DF2": [-0.04, 1.12, 1.8, 3.8, 5.2], "r²SCAN+rVV10": [-0.11, 1.16, 1.3, 3.4, 4.8], "optB88-vdW": [-0.08, 1.12, 1.8, 3.8, 5.2], "RPBE": [-0.06, 1.15, 1.5, 3.5, 5.0], "bonds_at_the_saddle": "C–C 2.04 Å", "log10_prefactor": 13.6}, {"step": "cyclo[C(C)CCHCHCHCH]* → CCHCHCHCHCC*", "times": "2", "rev-vdW-DF2": [-0.69, 0.92, 3.9, 5.6, 6.7], "r²SCAN+rVV10": [-0.86, 0.89, 4.2, 5.8, 6.9], "optB88-vdW": [-0.68, 0.97, 3.3, 5.1, 6.3], "RPBE": [-0.73, 0.92, 3.9, 5.5, 6.7], "bonds_at_the_saddle": "C–C 1.89 Å", "log10_prefactor": 13.6}, {"step": "CCHCHCHCHCC* → CCHCHCCHCC* + H*", "times": "2", "rev-vdW-DF2": [-0.28, 0.6, 8.3, 9.2, 9.9], "r²SCAN+rVV10": [-0.36, 0.61, 8.2, 9.1, 9.8], "optB88-vdW": [-0.27, 0.66, 7.6, 8.6, 9.4], "RPBE": [-0.26, 0.65, 7.7, 8.8, 9.5], "bonds_at_the_saddle": "C–H 1.61 Å", "log10_prefactor": 14.4}, {"step": "CCHCHCCHCC* → CHCCHCC* + CHC*", "times": "2", "rev-vdW-DF2": [-0.62, 0.95, 4.0, 5.6, 6.7], "r²SCAN+rVV10": [-0.67, 0.96, 3.9, 5.5, 6.6], "optB88-vdW": [-0.53, 1.09, 2.5, 4.4, 5.7], "RPBE": [-0.6, 1.09, 2.5, 4.3, 5.6], "bonds_at_the_saddle": "C–C 1.80 Å", "log10_prefactor": 13.9}, {"step": "CHCCHCC* → CHCCH* + C2*", "times": "2", "rev-vdW-DF2": [-0.47, 0.92, 3.7, 5.3, 6.5], "r²SCAN+rVV10": [-0.61, 0.87, 4.2, 5.7, 6.8], "optB88-vdW": [-0.46, 0.97, 3.2, 4.9, 6.1], "RPBE": [-0.43, 1.02, 2.7, 4.5, 5.7], "bonds_at_the_saddle": "C–C 2.06 Å", "log10_prefactor": 13.4}, {"step": "CHCCH* → CHC* + CH*", "times": "2", "rev-vdW-DF2": [-0.78, 0.51, 7.9, 8.9, 9.5], "r²SCAN+rVV10": [-0.92, 0.51, 8.0, 8.9, 9.6], "optB88-vdW": [-0.83, 0.51, 8.0, 9.0, 9.6], "RPBE": [-0.83, 0.5, 8.1, 9.0, 9.6], "bonds_at_the_saddle": "C–C 1.96 Å", "log10_prefactor": 13.4}, {"step": "CHC* → C2* + H*", "times": "4", "rev-vdW-DF2": [-0.15, 1.0, 3.8, 5.5, 6.6], "r²SCAN+rVV10": [-0.21, 1.02, 3.6, 5.3, 6.5], "optB88-vdW": [-0.14, 1.05, 3.3, 5.1, 6.3], "RPBE": [-0.1, 1.05, 3.3, 5.0, 6.3], "bonds_at_the_saddle": "C–H 1.39 Å", "log10_prefactor": 14.3}, {"step": "C2* → 2 C*", "times": "6", "rev-vdW-DF2": [0.13, 1.78, -5.2, -2.0, 0.3], "r²SCAN+rVV10": [0.1, 1.82, -5.6, -2.3, 0.1], "optB88-vdW": [0.21, 1.78, -5.1, -1.9, 0.4], "RPBE": [0.35, 1.74, -4.7, -1.5, 0.7], "bonds_at_the_saddle": "C–C 2.06 Å", "log10_prefactor": 13.7}, {"step": "C* + H* → CH*", "times": "12", "rev-vdW-DF2": [0.01, 1.12, 1.5, 3.6, 5.0], "r²SCAN+rVV10": [0.03, 1.21, 0.5, 2.7, 4.3], "optB88-vdW": [-0.04, 1.13, 1.4, 3.5, 4.9], "RPBE": [-0.16, 1.9, 3.9, 5.3], "bonds_at_the_saddle": "C–H 1.53 Å", "log10_prefactor": 13.4}, {"step": "CH* + H* → CH2*", "times": "16", "rev-vdW-DF2": [0.77, 0.94, 3.1, 4.8, 6.1], "r²SCAN+rVV10": [0.85, 1.01, 2.4, 4.3, 5.6], "optB88-vdW": [0.77, 0.97, 2.8, 4.6, 5.9], "RPBE": [0.75, 0.93, 3.2, 4.9, 6.2], "bonds_at_the_saddle": "C–H 1.51 Å", "log10_prefactor": 13.1}, {"step": "CH2* + H* → CH3*", "times": "16", "rev-vdW-DF2": [0.24, 0.89, 3.0, 4.7, 5.9], "r²SCAN+rVV10": [0.32, 1.0, 1.8, 3.7, 5.0], "optB88-vdW": [0.21, 0.9, 2.9, 4.6, 5.8], "RPBE": [0.2, 0.89, 3.0, 4.7, 5.9], "bonds_at_the_saddle": "C–H 1.59 Å", "log10_prefactor": 12.5}, {"step": "CH3* + H* → CH4*", "times": "16", "rev-vdW-DF2": [0.81, 1.49, -2.4, 0.4, 2.4], "r²SCAN+rVV10": [0.96, 1.61, -3.6, -0.6, 1.6], "optB88-vdW": [0.68, 1.48, -2.3, 0.5, 2.5], "RPBE": [0.33, 1.39, -1.3, 1.3, 3.2], "bonds_at_the_saddle": "C–H 1.37 Å", "log10_prefactor": 13.6}, {"step": "CH4* → CH4(g)", "times": "16", "rev-vdW-DF2": [0.12, 0.12, 11.2, 11.2, 11.2], "r²SCAN+rVV10": [0.16, 0.16, 10.8, 10.9, 10.9], "optB88-vdW": [0.16, 0.16, 10.8, 10.9, 11.0], "RPBE": [-0.08, 0.0, 13.0, 13.0, 12.7], "log10_prefactor": 12.3}, {"step": "Mo* → Mo(s)", "reaction_energy_eV": {"rev-vdW-DF2": -1.12, "r²SCAN+rVV10": -1.18, "optB88-vdW": -1.03, "RPBE": -0.99}}]}, {"dose": "CH3CH2OH", "sum": "22 CH3CH2OH(g) → 22 CH3CHO(g) + 44 H*", "steps": [{"step": "CH3CH2OH(g) → CH3CH2OH*", "times": "22", "rev-vdW-DF2": [-0.92, 0.0, 5.1, 5.0, 5.0], "r²SCAN+rVV10": [0.0, 5.1, 5.0, 5.0], "optB88-vdW": [-0.96, 0.0, 5.1, 5.0, 5.0], "RPBE": [-0.14, 0.0, 2.3, 2.2, 2.2]}, {"step": "CH3CH2OH* → CH3CH2O* + H*", "times": "22", "rev-vdW-DF2": [-1.61, 0.24, 12.0, 12.2, 12.3], "r²SCAN+rVV10": [-1.72, 0.26, 11.8, 12.0, 12.2], "optB88-vdW": [-1.63, 0.26, 11.7, 12.0, 12.1], "RPBE": [-1.41, 0.29, 11.5, 11.7, 11.9], "bonds_at_the_saddle": "O–H 1.19 Å", "log10_prefactor": 14.3}, {"step": "CH3CH2O* → CH3CHO* + H*", "times": "22", "rev-vdW-DF2": [-0.13, 0.8, 5.9, 7.1, 8.0], "r²SCAN+rVV10": [-0.21, 0.82, 5.8, 7.0, 7.9], "optB88-vdW": [-0.01, 0.89, 4.9, 6.3, 7.3], "RPBE": [0.03, 0.93, 4.6, 6.0, 7.0], "bonds_at_the_saddle": "C–H 1.56 Å", "log10_prefactor": 14.2}, {"step": "CH3CHO* → CH3CHO(g)", "times": "22", "rev-vdW-DF2": [2.13, 2.13, -4.5, -0.7, 2.0], "r²SCAN+rVV10": [2.4, 2.4, -7.4, -3.1, 0.0], "optB88-vdW": [2.1, 2.1, -4.2, -0.4, 2.3], "RPBE": [1.13, 1.13, 6.1, 8.1, 9.5], "log10_prefactor": 18.1}]}]}, "competing_reactions": {"fastest_steps_of_each_reactant_and_ligand": {"Mo(PhEt)2*": [{"step": "Mo(PhEt)2* → Mo(cyclo[C(CHCH3)CHCHCHCHCH])(PhEt)* + H*", "values": "as above"}, {"step": "Mo(PhEt)2* → Mo(PhEt)* + PhEt*", "note": "Its top isn't a converged saddle, but is held where a learned potential's was.", "rev-vdW-DF2": [-3.34, 1.6, 3.4, 4.7], "r²SCAN+rVV10": [-3.56, 1.04, 2.1, 3.8, 5.1], "optB88-vdW": [-3.21, 1.09, 1.4, 3.3, 4.6], "RPBE": [-2.56, 1.12, 1.1, 3.1, 4.4], "log10_prefactor": 12.9}, {"step": "Mo(PhEt)2* → Mo(PhEt)2(g)", "rev-vdW-DF2": [2.2, 2.2, -5.5, -1.3, 1.5], "r²SCAN+rVV10": [2.51, 2.51, -8.9, -4.1, -0.8], "optB88-vdW": [2.11, 2.11, -4.5, -0.5, 2.2], "RPBE": [-0.21, 0.0, 13.0, 13.1, 13.1], "log10_prefactor": 18.0}], "CH3CH2OH*": [{"step": "CH3CH2OH* → CH3CH2O* + H*", "values": "as above"}, {"step": "CH3CH2OH* → CH3CH2OH(g)", "rev-vdW-DF2": [0.92, 0.92, 7.4, 9.0, 10.1], "r²SCAN+rVV10": [5.8, 7.7, 8.9], "optB88-vdW": [0.96, 0.96, 7.0, 8.7, 9.8], "RPBE": [0.14, 0.14, 13.0, 13.1, 13.1], "log10_prefactor": 17.1}, {"step": "CH3CH2OH* → CH3CHOH* + H*", "rev-vdW-DF2": [-0.47, 0.66, 7.1, 8.1, 8.8], "r²SCAN+rVV10": [-0.54, 0.69, 6.8, 7.8, 8.5], "optB88-vdW": [-0.39, 0.74, 6.3, 7.4, 8.2], "RPBE": [-0.23, 0.78, 5.8, 7.0, 7.8], "bonds_at_the_saddle": "C–H 1.49 Å", "log10_prefactor": 13.9}], "PhEt*": [{"step": "PhEt* → cyclo[C(CHCH3)CHCHCHCHCH]* + H*", "rev-vdW-DF2": [-0.7, 0.19, 11.7, 11.8, 12.0], "r²SCAN+rVV10": [-0.85, 0.17, 11.9, 12.0, 12.1], "optB88-vdW": [-0.59, 0.24, 11.2, 11.4, 11.6], "RPBE": [-0.3, 0.37, 9.7, 10.3, 10.6], "bonds_at_the_saddle": "C–H 1.47 Å", "log10_prefactor": 13.5}, {"step": "PhEt* → PhEt(g)", "rev-vdW-DF2": [2.65, 2.65, -10.4, -5.4, -2.0], "r²SCAN+rVV10": [2.95, 2.95, -13.6, -8.0, -4.2], "optB88-vdW": [2.48, 2.48, -8.6, -3.9, -0.7], "RPBE": [0.8, 0.8, 9.3, 10.8, 11.9], "log10_prefactor": 17.9}]}, "the_precursor_alone": {"about": "One dose and purge of the precursor on the clean face at 400 °C, in rev-vdW-DF2's simulation.", "gases_given_off_less_taken_up_per_nm2": {"H2(g)": 9.1, "Mo(PhEt)2(g)": -0.94, "cyclo[C(CCH)CHCHCHCHCH](g)": 0.095}, "left_on_each_nm2": {"C2*": 6.7, "C*": 0.86}, "one_of_its_routes": "Mo(PhEt)2(g) → Mo(s) + 10 H2(g) + 8 C2*", "steps": [{"step": "Mo(PhEt)2(g) → Mo(PhEt)2*", "values": "as above"}, {"step": "Mo(PhEt)2* → Mo(cyclo[C(CHCH3)CHCHCHCHCH])(PhEt)* + H*", "values": "as above"}, {"step": "Mo(cyclo[C(CHCH3)CHCHCHCHCH])(PhEt)* → Mo(PhEt)* + cyclo[C(CHCH3)CHCHCHCHCH]*", "values": "as above"}, {"step": "Mo(PhEt)* → Mo(cyclo[C(CHCH3)CHCHCHCHCH])* + H*", "values": "as above"}, {"step": "Mo(cyclo[C(CHCH3)CHCHCHCHCH])* → Mo* + cyclo[C(CHCH3)CHCHCHCHCH]*", "values": "as above"}, {"step": "cyclo[C(CHCH3)CHCHCHCHCH]* → cyclo[C(CHCH2)CHCHCHCHCH]* + H*", "times": "2", "values": "as above"}, {"step": "cyclo[C(CHCH2)CHCHCHCHCH]* → cyclo[C(CHCH)CHCHCHCHCH]* + H*", "times": "2", "values": "as above"}, {"step": "cyclo[C(CHCH)CHCHCHCHCH]* → cyclo[C(CCH)CHCHCHCHCH]* + H*", "times": "2", "values": "as above"}, {"step": "cyclo[C(CCH)CHCHCHCHCH]* → cyclo[C(CCH)CCHCHCHCH]* + H*", "times": "2", "values": "as above"}, {"step": "cyclo[C(CCH)CCHCHCHCH]* → cyclo[C(C)CCHCHCHCH]* + CH*", "times": "2", "values": "as above"}, {"step": "cyclo[C(C)CCHCHCHCH]* → CCHCHCHCHCC*", "times": "2", "values": "as above"}, {"step": "CCHCHCHCHCC* → CCHCHCCHCC* + H*", "times": "2", "values": "as above"}, {"step": "CCHCHCCHCC* → CHCCHCC* + CHC*", "times": "2", "values": "as above"}, {"step": "CHCCHCC* → CHCCH* + C2*", "times": "2", "values": "as above"}, {"step": "CHCCH* → CHC* + CH*", "times": "2", "values": "as above"}, {"step": "CHC* → C2* + H*", "times": "4", "values": "as above"}, {"step": "CH* → C* + H*", "times": "4", "rev-vdW-DF2": [-0.01, 1.11, 2.3, 4.2, 5.5], "r²SCAN+rVV10": [-0.03, 1.18, 1.5, 3.5, 4.9], "optB88-vdW": [0.04, 1.17, 1.6, 3.6, 5.0], "RPBE": [0.16, 1.24, 0.9, 3.0, 4.5], "bonds_at_the_saddle": "C–H 1.53 Å", "log10_prefactor": 13.9}, {"step": "2 C* → C2*", "times": "2", "rev-vdW-DF2": [-0.13, 1.65, -4.3, -1.3, 0.9], "r²SCAN+rVV10": [-0.1, 1.72, -5.0, -1.9, 0.4], "optB88-vdW": [-0.21, 1.57, -3.5, -0.6, 1.4], "RPBE": [-0.35, 1.39, -1.5, 1.1, 2.8], "bonds_at_the_saddle": "C–C 2.06 Å", "log10_prefactor": 13.2}, {"step": "2 H* → H2*, with no saddle by assumption", "times": "10", "note": "Many starts of H2* fell apart as they relaxed on the learned potential PET-MAD, so the simulation lets it split and rejoin with no saddle, beside any path that has one. DFT didn't test that.", "reaction_energy_eV": {"rev-vdW-DF2": 1.01, "r²SCAN+rVV10": 1.13, "optB88-vdW": 0.99, "RPBE": 0.95}}, {"step": "H2* → H2(g)", "times": "10", "rev-vdW-DF2": [0.4, 0.4, 10.5, 11.1, 11.6], "r²SCAN+rVV10": [0.49, 0.49, 9.5, 10.3, 10.9], "optB88-vdW": [0.35, 0.35, 11.0, 11.6, 11.9], "RPBE": [0.21, 0.21, 12.6, 12.8, 13.0], "log10_prefactor": 14.7}, {"step": "Mo* → Mo(s)", "values": "as above"}]}, "by_thermodynamics": {"about": "Each reactant's most favourable overall reaction by itself or with the film, whatever its rate, among the calculated solids and this network's gases, by rev-vdW-DF2's free energy at 300 °C.", "Mo(PhEt)2": {"reaction": "31 Mo(s) + Mo(PhEt)2(g) → 16 Mo2C(s) + 10 H2(g)", "electronic energy, and free energy at 200, 300 and 400 °C with each gas at 1 bar, in eV": {"rev-vdW-DF2": [-8.81, -16.41, -17.45, -18.54], "r²SCAN+rVV10": [-7.02, -14.62, -15.66, -16.75], "optB88-vdW": [-8.04, -15.63, -16.67, -17.76], "RPBE": [-4.61, -12.21, -13.25, -14.34]}, "agreement": "The functionals agree on the sign at 300 °C, where they differ by up to 4.20 eV, or 27% of its mean size."}, "CH3CH2OH": {"reaction": "9/2 Mo(s) + CH3CH2OH(g) → 2 Mo2C(s) + 1/2 MoO2(s) + 3 H2(g)", "electronic energy, and free energy at 200, 300 and 400 °C with each gas at 1 bar, in eV": {"rev-vdW-DF2": [-1.44, -2.97, -3.15, -3.34], "r²SCAN+rVV10": [-1.17, -2.7, -2.88, -3.07], "optB88-vdW": [-1.52, -3.05, -3.23, -3.42], "RPBE": [-0.39, -1.92, -2.1, -2.29]}, "agreement": "The functionals agree on the sign at 300 °C, where they differ by up to 1.13 eV, or 40% of its mean size."}}, "decomposition_in_the_gas": {"method": "Single points in Gaussian bases in our DFT code, on PBE0-D3(BJ) structures, for the single steps that a search with the learned potential OrbMol-v2 found likeliest. Saddles have transition-state theory's rates, and bonds that break without one a ceiling, from rejoining at every collision. The rates are for 10 Pa of the vapour in 100 Pa of N2, and are forward ones alone, so less is lost where the products rejoin. Surfaces, chains and routes of several steps aren't counted, and can be far faster. Against 5 measured rates of silanes' and aluminium alkyls' eliminations at high pressure, the rates were off by a mean factor of 18.1 in ωB97M-V, 19.8 in PBE0-D3(BJ) and 86.0 in r²SCAN-D4. As free-energy barriers, in ωB97M-V, 8 differences between them of over 0.2 eV (0.68 on average) were 29% off, and 100% had the right sign. So ωB97M-V missed our pass mark (tenfold, with differences under 50% off and 85% right in sign). No transition metal's rate was checked, nor the slowing at low pressure. These rates aren't in the simulation.", "Mo(PhEt)2": {"fastest_at_400_°C": "Mo(PhEt)2 → Mo(cyclo[C(CH2)CHCHCHCHCH])(PhEt) + CH3", "log10 of a ceiling on the calculated channels' forward rate per second at 200, 300 and 400 °C": {"ωB97M-V": [-14.9, -8.8, -4.5], "PBE0-D3(BJ)": [-14.3, -8.4, -4.2], "r²SCAN-D4": [-11.4, -6.0, -2.1], "ωB97M(2)": [-17.5, -11.0, -6.4]}}, "CH3CH2OH": {"fastest_at_400_°C": "CH3CH2OH → C2H4 + H2O", "log10 of the calculated channels' forward rate per second at 200, 300 and 400 °C": {"ωB97M-V": [-16.4, -11.2, -7.5], "PBE0-D3(BJ)": [-16.1, -10.9, -7.2], "r²SCAN-D4": [-14.7, -9.7, -6.2], "ωB97M(2)": [-16.9, -11.6, -7.8], "CCSD(T)": [-17.1, -11.8, -7.9]}}}}, "simulated_growth": {"about": "Simulated every 25 °C. Growth is the metal's atoms a nm² in the last cycle, and counts from 0.15. It's unlimited, as in chemical vapour deposition, if it's over 30 or if a dose of the precursor by itself still deposits over a quarter as much after 200 to 1,900 s of it, on the shared steps, which lack any traps or routes that this cycle's add. That deposit may then still be changing, by tenfold or more. What one reactant deposits otherwise is named at about that share, and etching is a net loss of the metal. Such rates assume an endless supply of gas. Self-limited growth needn't be saturated, since the cycle may clear the residues that stop a reactant by itself. A window is where growth is self-limited, the metal's share of the deposit is within 9 at.% of the film's, the precursor doesn't go on depositing with its residues, and no foreign solid is named. One is named only if it's favoured at the end of every dose (in unlimited growth, of the precursor's), among the elements and the incomplete set of compounds, nearly all binary, that were calculated. The face also has to hold over one atom a nm² of each of its foreign elements, even if only in whole ligands, so a solid may be favoured within a window too. Of several, the one that gains most for each of its atoms is named, though another may be more stable. All four functionals put every checked deposition from a halide, a carbonyl or RuO4 too far uphill, by about half of its enthalpy's mean size, so a lack of growth, or etching, may be false even where they agree.", "doubt": "The precursor's carbon has no sink in the model's main runs, so any that stays shuts the face, and limits the growth by assumption. A lack of deposition by the precursor alone, or a window's upper end, is therefore no sign that it's stable. In the other limit, if its carbon can also become graphite with no barrier, which may be too easy, the precursor alone first goes on depositing at 200 °C in rev-vdW-DF2. Only bare C atoms and chains become graphite, so any other fragments can jam the face, and delay that by over 100 K.", "rev-vdW-DF2": {"outcomes": {"50 to 125 °C": "no growth of Mo, with solid MoC favoured", "150 to 625 °C": "no growth of Mo, with solid C favoured", "650 °C": "no growth of Mo, with solid C favoured; the precursor by itself deposits more if its residues can form MoC"}, "°C": [100, 150, 200, 250, 300, 350, 400], "Mo in a cycle": [0, 0, 0, 0, 0, 0, 0], "Mo from the precursor alone, with no sink for its carbon": [0, 0, 0, 0, 0, 0, 0], "Mo from the precursor alone, if its residues can form solids, and its carbon graphite, with no barrier": [0, 0, 0.9, 5.1, 77, 740, 2900], "C left in broken ligands by its first dose": [19, 19, 19, 18, 14, 14, 14], "at_400_°C_where_the_cycles_give_no_growth": {"left_on_each_nm2": {"C2*": 6.7, "C*": 0.86}}}, "r²SCAN+rVV10": {"outcomes": {"50 to 150 °C": "no growth of Mo, with solid MoC favoured", "175 to 650 °C": "no growth of Mo, with solid C favoured"}, "°C": [100, 150, 200, 250, 300, 350, 400], "Mo in a cycle": [0, 0, 0, 0, 0, 0, 0], "Mo from the precursor alone, with no sink for its carbon": [0, 0, 0, 0, 0, 0, 0], "Mo from the precursor alone, if its residues can form solids, and its carbon graphite, with no barrier": [0, 0, 0.012, 1.3, 8.1, 100, 700], "C left in broken ligands by its first dose": [20, 20, 20, 20, 18, 14, 14], "at_400_°C_where_the_cycles_give_no_growth": {"left_on_each_nm2": {"C2*": 7.0, "C*": 0.39}}}, "optB88-vdW": {"outcomes": {"50 to 100 °C": "no growth of Mo, with solid MoC favoured", "125 to 600 °C": "no growth of Mo, with solid C favoured", "625 to 650 °C": "no growth of Mo, with solid C favoured; the precursor by itself deposits more if its residues can form MoC"}, "°C": [100, 150, 200, 250, 300, 350, 400], "Mo in a cycle": [0, 0, 0, 0, 0, 0, 0], "Mo from the precursor alone, with no sink for its carbon": [0, 0, 0, 0, 0, 0, 0], "Mo from the precursor alone, if its residues can form solids, and its carbon graphite, with no barrier": [0, 0, 1.1, 6.1, 95, 870, 2900], "C left in broken ligands by its first dose": [19, 19, 19, 16, 14, 14, 14], "at_400_°C_where_the_cycles_give_no_growth": {"left_on_each_nm2": {"C2*": 6.6, "C*": 1.0, "O*": 0.27}}}, "RPBE": {"outcomes": {"50 to 300 °C": "no growth of Mo, with solid Mo2C favoured", "325 to 650 °C": "no growth of Mo, with solid C favoured"}, "°C": [100, 150, 200, 250, 300, 350, 400], "Mo in a cycle": [0, 0, 0, 0, 0, 0, 0], "Mo from the precursor alone, with no sink for its carbon": [0, 0, 0, 0, 0, 0, 0], "Mo from the precursor alone, if its residues can form solids, and its carbon graphite, with no barrier": [0, 0, 0, 0, 0, 0, 0], "C left in broken ligands by its first dose": [0, 0, 0, 0, 0, 0, 0], "at_400_°C_where_the_cycles_give_no_growth": {"left_on_each_nm2": {"O*": 5.8, "C2*": 5.5, "C*": 1.0}}}, "rev-vdW-DF2, if every adsorbate crowds every other": {"50 to 125 °C": "no growth of Mo, with solid MoC favoured", "150 to 575 °C": "no growth of Mo, with solid C favoured", "600 to 650 °C": "no growth of Mo, with solid C favoured; the precursor by itself deposits more if its residues can form MoC"}}, "one_simulated_cycle": {"about": "Cycle 100 of rev-vdW-DF2's simulation at 400 °C, on each nm². Only the largest amounts are given.", "doses": [{"dose": "Mo(PhEt)2", "gases_given_off_less_taken_up": {}, "left_after_its_purge": {"C2*": 6.7, "C*": 0.86}}, {"dose": "CH3CH2OH", "gases_given_off_less_taken_up": {}, "left_after_its_purge": {"C2*": 6.7, "C*": 0.86}}]}, "simulated_window_up_to_400_°C": {"rev-vdW-DF2": "none", "r²SCAN+rVV10": "none", "optB88-vdW": "none", "RPBE": "none", "agreement": "No functional has one.", "rev-vdW-DF2, if every adsorbate crowds every other": "none"}}